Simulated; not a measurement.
{"formula": "AgCrO4", "space_group": "C2/m", "property": "orbital make-up of the electronic states", "method": {"name": "r²SCAN+rVV10, with Löwdin's projections of the states", "program": "our DFT code", "known_error": "In our tests on 61 crystals, our DFT code and VASP agreed within 0.05 eV on a centre and 1 point on a share nine times in ten, but another choice of orbitals often changes a share by 10 to 60% of itself, and typically moves a centre by 0.1 eV, or by 0.3 for an early metal's d and 0.7 for a metal's p."}, "notes": ["Our DFT code projects the states on free atoms' orbitals, made orthogonal by Löwdin's method, and our own script averages over energy, so counts and shares are approximate.", "A shell's centre is the mean energy of the middle 80% of its filled states, over all its element's atoms, and its marks are the means around their 10% and 90% points. Its count includes its share of the bonds, so a formally empty shell has one too.", "What a shell has below the lowest energy that is counted, as in the 2s bands of N, O and F, is left out, so its count can be short.", "Energies are from the valence-band top, and states are counted down to −12 eV. A shell may have gaps between its marks, so its centre is a mean and needn't be a level. Weight in a distant band can pull a mark far out, and the centre too.", "The shares of the highest filled and the lowest empty state are means over any states that are degenerate with them. Those within 0.3 eV can differ, since a flatter band nearby can outweigh that state.", "The rest of the states lies in shells that aren't named, such as most elements' outer s, or in no orbital, as between the atoms. Most metals' empty p shells aren't projected on, so their neighbours' counts and shares take in part of that weight.", "The remaining notes are on the crystal's structure and ground state.", "Without a U, the gap in r²SCAN+rVV10 of a compound with moments on an open d shell can be several times too narrow.", "r²SCAN+rVV10 can choose the wrong magnetic order, or give one to a crystal that really has none."], "structure": {"cell": {"a": 10.656, "b": 6.641, "c": 5.129, "beta": 115.52}, "sites": [["Ag", "4g", 0, 0.2491, 0], ["Cr", "4i", 0.1963, 0, 0.6214], ["O", "4i", 0.1224, 0, 0.2504], ["O", "4i", 0.3751, 0, 0.7704], ["O", "8j", 0.1451, 0.197, 0.7235]], "relaxed_in": "r²SCAN+rVV10", "starting_structure": "a calculated one from the Alexandria database"}, "values": {"filled_shells": {"Ag 4d": {"electrons_per_atom": 9.3, "centre_eV": -2.81, "lower_mark_eV": -5.3, "upper_mark_eV": -0.8}, "Cr 3d": {"electrons_per_atom": 3.9, "centre_eV": -4.28, "lower_mark_eV": -5.5, "upper_mark_eV": -2.3}, "O 2p": {"electrons_per_atom": 4.7, "centre_eV": -3.1, "lower_mark_eV": -5.3, "upper_mark_eV": -0.9}}, "shares_within_0.3_eV_of_the_valence_band_top_percent": {"O 2p": 57, "Ag 4d": 36, "Cr 3d": 3, "the rest": 4}, "shares_within_0.3_eV_of_the_conduction_band_bottom_percent": {"O 2p": 46, "Ag 4d": 41, "Cr 3d": 9, "the rest": 4}, "shares_of_the_highest_filled_state_percent": {"O 2p": 64, "Ag 4d": 32, "Cr 3d": 1, "the rest": 2}, "shares_of_the_lowest_empty_state_percent": {"O 2p": 43, "Ag 4d": 43, "Cr 3d": 10, "the rest": 5}}, "ground_state": {"method": "r²SCAN+rVV10", "program": "our DFT code", "energy_above_hull_meV_per_atom": 75, "magnetic_order": "antiferromagnetic"}, "notes_on_the_results": {"notes": ["The remaining notes are on the crystal's structure and ground state.", "The crystal's relaxation began in space group C2/c with 12 atoms in the primitive cell, and didn't keep that symmetry.", "Another structure of this formula, one from the Materials Project in space group Cmcm, lies 16 meV per atom below the crystal."]}, "run_times": {"this_property": ["Our DFT code, r²SCAN+rVV10 single point with density of states (24 atoms, 90 k-points, 594-point k-mesh for the density of states, spin-polarised): 3.6 min on 16 vCPUs (Intel Xeon)."]}}